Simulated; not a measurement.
{"formula": "Ba4RhPd", "space_group": "C2/c", "property": "magnetic moments under pressure", "method": {"name": "r²SCAN+rVV10, from cells of slightly less and more volume with the shape and atoms relaxed, at 0 K", "program": "dft", "known_error": "In our tests of r²SCAN on three strongly magnetic metals, the net moment's fall with pressure was within 12% of the measured one in two of them, but three times too small in YFe₂, and in 29 crystals whose d ln m/d ln V was 1 or more, another meta-GGA found no magnetic order in half, and typically differed by a factor of two in the rest."}, "notes": ["Its molecules, chains or layers are only weakly bound to one another, so the modulus, and any slope per GPa, is rough."], "caution": "Some of these results are doubtful; see the notes after them.", "structure": {"cell": {"a": 9.099, "b": 17.657, "c": 7.714, "beta": 125.98}, "sites": [["Ba", "8f", 0.2385, 0.1856, 0.2487], ["Ba", "8f", 0.2437, 0.0519, 0.7409], ["Rh", "4e", 0, 0.0847, 0.25], ["Pd", "4e", 0, 0.5743, 0.25]], "relaxed_in": "r²SCAN+rVV10", "starting_structure": "a calculated one from the Alexandria database"}, "values": {"log_moment_slope_with_log_volume": null, "hydrostatic_bulk_modulus_GPa": 10.5}, "ground_state": {"method": "r²SCAN+rVV10", "program": "dft", "energy_above_hull_meV_per_atom": 35, "magnetic_order": "ferromagnetic", "kind_of_order_is_decided_in_this_method": false}, "notes_on_the_results": {"notes": ["With 2% less and more volume (steps of 0.02 in ln V), and the shape and atoms relaxed, in the same magnetic order, the pressure changes by +0.21 and −0.20 GPa, which is a bulk modulus of 10.5 GPa. Each 1% of volume changes a by 0.00%, b by 0.74% and c by 0.18%, and the angles too.", "The integral of the spin density's size, which is 0.13 μB per atom, changes by +4.89% when squeezed and by −9.00% when stretched. Those make no single slope, as where the spin state changes. The squeezed side alone gives a d ln m/d ln V of −2.45 and the stretched side −4.50, and neither counts as a result.", "The remaining notes are on the crystal's structure and ground state.", "Another structure of this formula, one from Alexandria in space group P2_1/c, lies 5 meV per atom below the crystal.", "The magnetic order is undecided, since a rougher run with opposed spins, which are slight within the atomic spheres, ended near or below parallel spins and wasn't followed up. DFT often gives a metal weak moments that the real one lacks, so this one's may not be real."]}, "run_times": {"this_property": ["r²SCAN+rVV10 relaxation in a fixed cell, 7 runs (12 atoms, 189 k-points, spin-polarised): from 38 s (2 steps) to 3.5 min (4 steps) on 16 vCPUs, summing to 14 min."]}}